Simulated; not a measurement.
{"formula": "Eu3Ga5", "space_group": "Cmcm", "property": "Mössbauer parameters", "of": {"nucleus": "151Eu"}, "method": {"name": "r²SCAN", "program": "dft", "known_error": "In our tests its isomer shifts missed 26 measured ones by 1.3 mm/s on average, of a range of 14."}, "notes": ["The parameters are for atoms at rest. Velocities are for the γ ray of 21.54 keV. The coupling is eQVzz, for the ground level's tabulated quadrupole moment Q of +903 mb (Stone, IAEA, INDC(NDS)-0833, 2021). A site's number counts its element's sites in the structure's order.", "The isomer shift is against EuF₃, from the density at the nucleus by a straight line that is fitted to the measured shifts of 26 sites. It spreads the shifts of Eu(II) about half as widely again as they are measured. For Eu(III) it has held only in oxides and a fluoride. Beside Cl and Br, r²SCAN left that ion partly divalent, and its shift 4 mm/s too low. We haven't compared this nucleus's calculated couplings with measured ones.", "Spin–orbit coupling is left out, which can move the gradients at and beside Eu. In our tests it moved some heavy elements' by next to nothing, and Bi's in Bi₂Se₃ by over half.", "The gradients are those of the magnetic state, whose order, uneven filling of the orbitals or slight distortion can give a site a gradient or an asymmetry that the structure's symmetry forbids.", "In a metal, Eu that is really trivalent or of intermediate valence can come out too nearly divalent, with a shift that is several mm/s too low.", "Where the asymmetry is near 1, the signs and Vzz's axis say little.", "The remaining notes are on the crystal's structure and ground state.", "A measured crystal that otherwise matches it is reported with a distortion to a lower symmetry, which the calculated one lacks.", "r²SCAN puts Eu's filled 4f levels too high, which narrows the gap of a compound of divalent Eu or closes it, and its volume can be 5% too small.", "r²SCAN can choose the wrong magnetic order in a metal."], "structure": {"cell": {"a": 4.549, "b": 10.853, "c": 15.083}, "sites": [["Eu", "4c", 0, 0.1217, 0.25], ["Eu", "8f", 0, 0.4085, 0.1096], ["Ga", "4c", 0, 0.8262, 0.25], ["Ga", "8f", 0, 0.1162, 0.0328], ["Ga", "8f", 0, 0.2944, 0.5976]], "relaxed_in": "r²SCAN", "starting_structure": "a measured one from the Crystallography Open Database"}, "values": {"sites": {"Eu1": {"isomer_shift_mm_per_s": -7.9, "quadrupole_coupling_mm_per_s": 2.25, "Vzz_1e21_V_per_m2": 1.79, "asymmetry": 0.98}, "Eu2": {"isomer_shift_mm_per_s": -8.1, "quadrupole_coupling_mm_per_s": 9.75, "Vzz_1e21_V_per_m2": 7.76, "asymmetry": 0.37, "Vzz_axis": "at 64° to its shortest bond (to Ga)"}}, "mean_isomer_shift_mm_per_s": -8.1}, "ground_state": {"method": "r²SCAN", "program": "dft", "energy_above_hull_meV_per_atom": 0, "magnetic_order": "antiferromagnetic"}, "notes_on_the_results": {"notes": ["At Eu1 the asymmetry is so near 1 that the quadrupole coupling and Vzz have no sign.", "No hyperfine field is given, since in our tests at Eu and Gd its contact part was 3 to 8 times the whole measured field.", "The remaining notes are on the crystal's structure and ground state.", "The crystal's relaxation began in space group Amm2 with 16 atoms in the primitive cell, and ended within 0.03 Å of the higher symmetry of space group Cmcm."]}, "run_times": {"this_property": ["r²SCAN single point with electric field gradients, 2 runs (32 atoms, spin-polarised): 82 s (72 k-points) and 2.2 min (144 k-points) on 16 vCPUs (AMD EPYC)."]}}